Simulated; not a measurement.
{"formula": "CeOs2Si2", "space_group": "I4/mmm", "property": "magnetic ground state among collinear orders", "method": {"name": "r²SCAN", "program": "dft", "known_error": "On compounds of Ce, Yb and the actinides in our tests, it told rightly whether a magnet has a net moment or is an antiferromagnet in 29 of 41, and gave moments to 30 of 43 that have no magnetic order."}, "notes": ["The moments are spins alone, and a site's is that within a sphere whose radius is about 0.4 of its atom's shortest bond.", "The values with spin–orbit coupling rest on a further run, with no atom moved and the spins started along c. All the others leave it out. A small change in Ce's spin doesn't show that the coupling matters little.", "The polarisation is averaged over about 0.1 eV.", "r²SCAN leaves the 4f electron of trivalent Ce at the Fermi level, which can make an insulator a metal. A partly filled 4f shell has several states in r²SCAN, and a calculation can end in one that is up to 0.1 eV per atom above the lowest.", "r²SCAN can give a metal moments that are too large, or that the real one lacks, and can choose the wrong order.", "The moment on Ce is the spin alone, without the orbital moment, which opposes the spin and is usually larger."], "caution": "Some of these results are doubtful; see the notes after them.", "structure": {"cell": {"a": 4.204, "c": 9.755}, "sites": [["Ce", "2a", 0, 0, 0], ["Os", "4d", 0, 0.5, 0.25], ["Si", "4e", 0, 0, 0.367]], "relaxed_in": "r²SCAN", "starting_structure": "a calculated one from the Materials Project"}, "values": {"magnetic_order": "ferromagnetic", "kind_of_order_is_decided_in_this_method": true, "net_moment_μB_per_formula_unit": 0.99, "magnetisation_T": 0.13, "site_moments_μB": {"Ce": 0.8}, "spin_polarisation_at_fermi_level_percent": 41, "with_spin_orbit": {"sizes_of_spin_moments_μB": {"Ce": 0.75}, "net_spin_moment_μB_per_formula_unit": 0.92}, "without_it_on_the_same_k_points": {"sizes_of_spin_moments_μB": {"Ce": 0.79}, "net_spin_moment_μB_per_formula_unit": 0.96}, "list_of_orders": [{"order": "parallel spins", "energy_meV_per_magnetic_atom": 0}, {"order": "spins opposed in none of the Ce–Ce pairs at 4.20 Å and all at 5.71 Å", "energy_meV_per_magnetic_atom": 18.2}, {"order": "spins opposed in half of the Ce–Ce pairs at 4.20 Å and half at 5.71 Å", "energy_meV_per_magnetic_atom": 23}, {"order": "spins opposed in all of the Ce–Ce pairs at 4.20 Å and half at 5.71 Å", "energy_meV_per_magnetic_atom": 33}]}, "ground_state": {"method": "r²SCAN", "program": "dft", "energy_above_hull_meV_per_atom": 0}, "notes_on_the_results": {"notes": ["By their coarse meshes of k-points, the list's energies can be several meV off.", "This is the lowest state found from six collinear starts. The list's distances and energies, per Ce, are from rougher runs with fewer k-points, on the structure relaxed from parallel spins. With the full k-points, and relaxed only where that promised a gain, the best other state lies 17.7 meV per Ce higher. The list leaves out further states, from +39 up."]}}